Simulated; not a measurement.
{"material": "amorphous C₄₂Si₃₅H₂₃ at 2.383 g/cm³", "nominal_atomic_percent": {"C": 42.0, "H": 23.0, "Si": 35.0}, "how_its_cells_were_made": "Learned potentials (NEPs) cooled 6 melts of about 122 atoms (starting temperature 3800 to 3900 K) at 8.2 to 33 K/ps, at the stated density. Of several coolings of each, the amorphous one of lowest energy was annealed by the learned potential PET-MAD. The amorphous ones were 6 from the NEP fitted to PBEsol. VASP, in r²SCAN+rVV10 without spin, then relaxed each glass's atoms at 0 K. Springs hindered gas molecules from forming while it was hot. The density is an input. So fast a quench leaves far more dangling bonds than a real film has, and the composition may really crystallise or unmix.", "cell": "Number 2 of 6. One cell's values scatter about the glass's.", "atoms_in_the_cell": {"C": 51, "H": 28, "Si": 43}, "structure": {"method": "A learned potential's quench, last relaxed in r²SCAN+rVV10 by our DFT code.", "cubic_cell_side_angstrom": 10.88, "positions_angstrom": {"C": [[7.7, 5.36, 9.24], [0.18, 9.89, 10.2], [5.34, 4.66, 7.11], [3.26, 5.89, 5.07], [4.7, 6.02, 10.0], [9.4, 2.07, 7.41], [1.92, 4.47, 0.14], [7.82, 4.16, 5.75], [10.61, 5.12, 8.49], [8.56, 7.4, 6.61], [5.61, 7.13, 7.43], [7.22, 9.51, 8.63], [1.77, 2.32, 8.86], [1.25, 6.15, 2.72], [2.11, 3.39, 3.34], [1.23, 8.0, 7.79], [8.26, 0.6, 4.85], [8.64, 7.98, 10.61], [10.77, 4.25, 5.62], [6.57, 1.4, 7.16], [0.44, 1.32, 5.15], [2.2, 7.39, 10.58], [2.66, 5.38, 8.03], [0.5, 8.18, 4.85], [8.07, 2.39, 0.83], [0.33, 5.72, 5.78], [2.49, 10.18, 6.19], [9.71, 3.06, 3.26], [4.08, 0.0, 1.36], [10.52, 2.97, 10.8], [10.38, 8.36, 2.09], [5.06, 3.7, 4.27], [9.56, 7.79, 9.31], [4.09, 9.23, 8.79], [6.95, 5.82, 1.49], [3.83, 8.64, 3.53], [9.34, 0.12, 1.54], [5.38, 8.25, 0.55], [5.87, 9.39, 5.98], [2.6, 8.56, 2.82], [7.73, 3.77, 9.04], [1.25, 1.26, 8.16], [8.16, 1.1, 1.69], [9.17, 6.12, 3.77], [2.84, 2.76, 6.18], [10.16, 10.13, 7.09], [9.11, 1.24, 8.73], [9.77, 5.39, 0.88], [6.16, 6.47, 4.49], [4.94, 0.59, 4.61], [3.87, 6.0, 2.05]], "H": [[3.44, 0.46, 2.11], [3.47, 10.61, 0.5], [2.04, 1.64, 0.66], [9.51, 10.64, 2.57], [7.11, 2.68, 3.45], [6.59, 0.99, 9.83], [4.36, 1.38, 5.1], [0.62, 0.59, 4.35], [8.1, 5.07, 6.33], [3.42, 7.88, 6.51], [6.19, 9.76, 2.78], [0.81, 10.52, 3.09], [6.77, 3.4, 9.47], [6.95, 4.73, 1.63], [7.21, 0.57, 1.6], [10.24, 0.68, 1.3], [4.79, 0.76, 1.01], [5.01, 0.84, 3.56], [7.55, 8.08, 2.82], [4.99, 3.63, 7.23], [5.22, 4.0, 3.23], [0.98, 10.38, 10.76], [5.37, 2.67, 4.35], [9.52, 8.64, 2.73], [2.53, 2.42, 3.03], [7.05, 2.76, 0.87], [7.14, 10.18, 0.38], [5.54, 1.63, 7.44]], "Si": [[8.87, 2.52, 10.04], [7.02, 8.95, 10.46], [0.05, 4.75, 10.43], [0.63, 8.21, 9.55], [1.52, 6.5, 4.6], [8.23, 6.15, 0.15], [6.11, 4.74, 5.38], [9.89, 7.02, 5.29], [4.39, 6.68, 3.78], [6.64, 7.59, 5.97], [5.93, 5.74, 8.58], [3.28, 3.9, 4.77], [4.04, 7.99, 10.08], [2.6, 3.54, 7.71], [5.29, 6.36, 0.86], [9.69, 0.76, 5.97], [2.89, 8.89, 7.53], [9.19, 4.36, 4.5], [8.88, 8.86, 7.81], [5.0, 9.38, 1.98], [7.32, 0.5, 8.63], [9.04, 6.27, 8.3], [4.05, 6.05, 6.85], [1.04, 6.13, 7.5], [6.58, 0.29, 5.57], [7.45, 6.63, 3.14], [7.71, 2.94, 7.2], [2.43, 7.18, 1.57], [2.89, 5.66, 9.92], [1.43, 2.67, 10.65], [8.28, 1.75, 3.46], [10.45, 3.6, 7.32], [2.31, 4.76, 2.03], [0.75, 9.17, 6.38], [5.61, 8.96, 7.81], [0.44, 2.97, 4.26], [0.8, 9.05, 3.24], [10.65, 0.14, 8.71], [10.35, 6.47, 2.3], [9.74, 9.34, 0.63], [1.9, 1.13, 6.35], [9.53, 3.52, 1.45], [4.15, 9.82, 5.08]]}}, "density": {"method": "It's an input.", "g_per_cm3": 2.38}, "pressure": {"method": "The static pressure at that density, in r²SCAN+rVV10 by our DFT code.", "known_error": "It was within 1.5 GPa of VASP's in 19 films. It depends on the quench, and isn't a prediction of a deposited film's stress.", "gpa": -3.8}, "thermal_conductivity": {"method": "Calculated by the harmonic theory of Allen and Feldman, in r²SCAN+rVV10 without spin, by our plane-wave PAW DFT code. That relaxed the cell's atoms again at its volume, to 0.003 eV/Å, and found its force constants by perturbation theory, at 500 eV and the k-point (¼, ¼, ¼). They were interpolated to 4×4×4 wavevectors. The long-ranged forces of the Born charges are left out in this cell, where the filled and empty levels at that k-point, which may be a defect's, lie within 0.5 eV, and the levels there are smeared by 0.05 eV. A mode's diffusivity sums its couplings to the others by the heat flux, and we gave that sum's delta function a Gaussian's standard deviation of 1.8 meV, which is four spacings of the lower half of the modes. The modes have Bose–Einstein statistics, and the structure is frozen at every temperature. Anharmonicity, the long free paths of sound waves, any electrons' heat and a film's interfaces are left out.", "known_error": "It failed its check, and can read far too low. For 17 films of silicon nitride, silicon and carbon at room temperature, it gave a median 0.7 of the measured value, and 0.4 to 1.0 for eight in ten. It told them apart no better than one constant does. Hydrogenated silicon came out at a third of the measured value, and a bulk diamond-like carbon at under a tenth. Three carbon films read 0.8 to 1.5 at room temperature, and 0.4 to 0.9 at 100 K.", "cautions": ["Some of these results are doubtful; see the notes after them."], "at_300_k_w_per_m_k": 1.07, "along_x_y_and_z_at_300_k_w_per_m_k": [1.04, 0.967, 1.2], "by_temperature_w_per_m_k": {"100 K": 0.429, "150 K": 0.676, "200 K": 0.854, "250 K": 0.979, "300 K": 1.07, "400 K": 1.18, "500 K": 1.24, "600 K": 1.28}, "notes_on_the_results": {"cautions": ["In this cell, halving or doubling the Gaussian changes the value at 100 K by 20%."]}}, "run_times": ["r²SCAN+rVV10 relaxation, perturbation theory and Allen–Feldman sums in our DFT code (122 atoms): 597 s on 16 vCPUs (AMD EPYC)."]}